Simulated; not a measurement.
{"formula": "AgHg2BS4", "space_group": "Pmn2_1", "property": "Seebeck coefficient against doping and temperature", "of": {"carriers": "holes"}, "method": {"name": "Boltzmann equation at a constant relaxation time, on HSE06's bands with spin–orbit coupling, as our own script fitted them to its levels and r²SCAN's", "program": "The DFT code and BoltzTraP2 26.3.1", "known_error": "In our tests on 16 doped crystals with gaps under 1 eV in r²SCAN, it missed 66 measured coefficients by 20 μV/K in the median, and nine in ten by under 70."}, "notes": ["BoltzTraP2 interpolated the bands from 136 k-points that symmetry leaves distinct, and misses further points near the edges by about 1 meV.", "Each mass is that of one parabolic band with as many holes and the same conductivity or Seebeck coefficient.", "The values without an axis are for grains of all orientations side by side.", "While one sign of carrier conducts, the coefficient depends on how the relaxation time changes with energy, and not on its length. The second set of values has scattering in proportion to the density of states, which in doped crystals missed measurements by more, nearly always falling short, and sometimes had the wrong sign.", "Doping only moves the Fermi level in the static crystal's bands, which is crude at 10²¹ per cm³. Phonon drag and polarons are left out, and whether the crystal can be so doped or so heated isn't calculated.", "The remaining notes are on the crystal's structure and ground state.", "r²SCAN puts Cu's and Ag's filled d levels too high, so such a compound's gap is typically 0.6 to 1.1 eV too narrow, and can close."], "caution": "Some of these results are doubtful; see the notes after them.", "values": {"net_doping_per_cm3": [1e+18, 1e+19, 1e+20, 1e+21], "seebeck_coefficient_microvolt_per_K": {"300 K": [569, 372, 187, 63], "600 K": [673, 475, 282, 120], "900 K": [737, 539, 343, 164]}, "seebeck_coefficient_with_scattering_by_density_of_states_microvolt_per_K": {"300 K": [504, 308, 131, 3], "600 K": [596, 398, 205, 40], "900 K": [653, 457, 261, 82]}, "seebeck_coefficient_by_axis_microvolt_per_K": {"a": {"300 K": [587, 389, 198, 60], "600 K": [677, 479, 284, 114], "900 K": [736, 538, 342, 161]}, "b": {"300 K": [554, 358, 176, 55], "600 K": [660, 462, 270, 114], "900 K": [728, 530, 335, 160]}, "c": {"300 K": [574, 377, 193, 75], "600 K": [686, 488, 294, 132], "900 K": [748, 550, 354, 172]}}, "conductivity_over_relaxation_time_1e18_per_ohm_m_s": {"300 K": [0.024, 0.24, 2.4, 19], "600 K": [0.02, 0.2, 2.0, 16], "900 K": [0.016, 0.16, 1.5, 13]}, "conductivity_over_relaxation_time_by_axis_1e18_per_ohm_m_s": {"a": {"300 K": [0.02, 0.2, 2.1, 17], "600 K": [0.018, 0.18, 1.8, 14], "900 K": [0.014, 0.14, 1.4, 11]}, "b": {"300 K": [0.032, 0.32, 3.0, 20], "600 K": [0.024, 0.24, 2.3, 17], "900 K": [0.017, 0.17, 1.7, 14]}, "c": {"300 K": [0.021, 0.21, 2.1, 19], "600 K": [0.019, 0.19, 1.9, 16], "900 K": [0.016, 0.15, 1.5, 13]}}, "undoped_seebeck_coefficient_microvolt_per_K": {"900 K": -725}, "undoped_seebeck_coefficient_with_scattering_by_density_of_states_microvolt_per_K": {"900 K": -889}, "undoped_seebeck_coefficient_by_axis_microvolt_per_K": {"a": {"900 K": -738}, "b": {"900 K": -660}, "c": {"900 K": -761}}, "undoped_conductivity_over_relaxation_time_1e18_per_ohm_m_s": {"900 K": 0.00028}, "undoped_conductivity_over_relaxation_time_by_axis_1e18_per_ohm_m_s": {"a": {"900 K": 0.00027}, "b": {"900 K": 0.00024}, "c": {"900 K": 0.00033}}, "undoped_carriers_of_each_sign_per_cm3": {"900 K": 1900000000000000.0}, "fermi_level_below_the_valence_band_top_eV": {"300 K": [-0.1, -0.04, 0.03, 0.17], "600 K": [-0.27, -0.15, -0.03, 0.14], "900 K": [-0.48, -0.3, -0.12, 0.09]}, "conductivity_mass_in_electron_masses": {"300 K": [1.2, 1.2, 1.2, 1.5], "600 K": [1.4, 1.4, 1.4, 1.8], "900 K": [1.8, 1.8, 1.8, 2.2]}, "seebeck_mass_in_electron_masses": {"300 K": [1.8, 1.8, 1.8, 2.2], "600 K": [2.0, 2.0, 2.0, 2.3], "900 K": [2.2, 2.2, 2.2, 2.3]}, "highest_power_factor_over_relaxation_time_1e10_W_per_m_K2_s": {"300 K": 9.1, "600 K": 23, "900 K": 35}, "doping_at_that_power_factor_per_cm3": {"300 K": 3e+20, "600 K": 6e+20, "900 K": 1e+21}, "seebeck_coefficient_at_that_power_factor_microvolt_per_K": {"300 K": 124, "600 K": 150, "900 K": 164}, "gap_of_these_bands_eV": 1.63}, "structure": {"cell": {"a": 7.796, "b": 6.621, "c": 6.456}, "sites": [["Ag", "2a", 0, 0.148, 0], ["Hg", "4b", 0.2432, 0.2992, 0.4694], ["B", "2a", 0, 0.8108, 0.4944], ["S", "2a", 0, 0.0816, 0.6084], ["S", "2a", 0, 0.8099, 0.1947], ["S", "4b", 0.2088, 0.6784, 0.5848]], "relaxed_in": "r²SCAN", "starting_structure": "a calculated one from the Alexandria database"}, "ground_state": {"method": "r²SCAN", "program": "dft", "energy_above_hull_meV_per_atom": 29, "magnetic_order": "none"}, "notes_on_the_results": {"notes": ["The bands are r²SCAN's, corrected by a fit to HSE06's own levels at 38 k-points. Near the edges the fit misses a point that is left out of it by about 4 meV, on average.", "The bands have a gap of 1.63 eV, against a gap of 0.97 eV in r²SCAN with spin–orbit coupling.", "Within 0.3 eV of their top, the valence bands have maxima at Γ (one valley), at Γ (one valley, 0.03 eV lower), at the zone-boundary point k = (0, 0.5, 0) (one valley, 0.14 eV lower), at Γ (one valley, 0.18 eV lower) and further off at other points. Here k is in the reciprocal axes of the conventional cell. Valleys with a barrier of under 15 meV between them count as one.", "The undoped values hang on the gap, and the coefficient above all on the assumption that electrons and holes have the same relaxation time. At 900 K they hold only for a perfect crystal, since a real one's defects can outnumber so few carriers. At 900 K the coefficient can be tens of μV/K off, since the sums count no state over 18 kT from the Fermi level. At 300 and 600 K the gap is too wide for the sums to give them.", "The highest power factor is sought among the dopings of 10¹⁷ to 10²¹ per cm³ that give the coefficient the carriers' own sign, and leave the Fermi level within 0.5 eV of the gap. At 900 K it is still rising at one of those limits."]}, "run_times": {"this_property": ["r²SCAN+SOC single point with band energies, 6 runs (16 atoms, 72 k-points): from 22 s (bands at 5 k-points) to 66 s (bands at 87 k-points) on 16 vCPUs (AMD EPYC), summing to 3.5 min.", "Gaussian-process model of a hybrid's correction to the bands, 3 runs: 2 s each on 4 vCPUs (AMD EPYC), summing to 6 s.", "HSE06+SOC single point with band energies, 5 runs (16 atoms, 3×3×3 k-mesh, bands at 6 k-points, light settings): 1.7 to 2.9 min each on 32 vCPUs (AMD EPYC), summing to 12 min.", "BoltzTraP2, band interpolation and Boltzmann transport (16 atoms, 20 bands, 136 irreducible k-points): 8 s on 4 vCPUs (AMD EPYC).", "BoltzTraP2, band interpolation and search for valleys (16 atoms, 20 bands, 136 irreducible k-points): 6 s on 4 vCPUs (AMD EPYC).", "Together these used 7.2 vCPU-hours."]}}